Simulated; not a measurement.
{"formula": "Al5C3N", "space_group": "P6_3/mmc", "property": "point defect", "of": {"defect": "C on Al's site", "site": ["Al", "4f", "1/3", "2/3", 0.0479]}, "method": {"name": "r²SCAN supercell at one k-point, searched from several starting structures in PBEsol, relaxed in VASP, given its energies by single points in our DFT code, corrected for its size, and set against HSE06's band edges", "program": "VASP 6.6.1 for the supercells' structures, with our DFT code for their energies, our DFT code for the band edges and the permittivity, and pydefect 0.10.1 for the correction", "known_error": "This sort of defect wasn't checked systematically, but donors' levels deeper than 0.1 eV were 0.4 eV from measured ones on average, and anion vacancies' 0.6 eV; formation energies were 0.5 eV off for Schottky and Frenkel pairs, nearly all in halides, and a like calculation of neutral oxygen vacancies was 0.8 eV off. All those tests but the oxygen vacancies' had VASP's energies for the supercells, and not our DFT code's. The cells weren't relaxed again in our DFT code, which would usually change the energies only slightly."}, "notes": ["Aligned by the mean electrostatic potential, HSE06's valence-band top lies 0.53 eV below r²SCAN's, and its conduction-band bottom 0.05 eV below r²SCAN's, whose gap is 1.84 eV with the supercell's settings. Unless it is said below, a deep level stays put while those edges move, so its depth changes by that edge's shift.", "N₂ is taken as no richer than at 1000 K and 1 bar, and all else is at 0 K.", "Only the nearest neighbours are listed, so longer bonds may be left out.", "The remaining notes are on the crystal's structure and ground state.", "A measured crystal that otherwise matches it is reported with a distortion to a lower symmetry, which the calculated one lacks.", "The gap in r²SCAN is typically 20 to 30% too narrow, by our tests."], "caution": "Some of these results are doubtful; see the notes after them.", "structure": {"cell": {"a": 3.328, "c": 20.806}, "sites": [["Al", "2c", "1/3", "2/3", 0.25], ["Al", "4e", 0, 0, 0.1541], ["Al", "4f", "1/3", "2/3", 0.0479], ["C", "2a", 0, 0, 0], ["C", "4f", "1/3", "2/3", 0.14], ["N", "2b", 0, 0, 0.25]], "relaxed_in": "r²SCAN", "starting_structure": "a measured one from the Crystallography Open Database"}, "values": {"host_band_gap_eV": 2.32, "stable_charges": [1, -1], "further_charges_may_be_stable": true, "transition_levels": [{"charges": "+1/-1", "above_valence_band_eV": 1.87, "below_conduction_band_eV": 0.44}], "formation_energy_with_fermi_level_at_valence_band_top_eV": {"+1": 1.52, "-1": 5.26}, "formation_energy_with_fermi_level_in_mid_gap_eV": 2.67, "growth_for_these_energies": {"favours_the_defect": "most", "chemical_potentials_from_elements_at_0_K_eV": {"C": 0.0, "Al": -0.39}, "in_equilibrium_with": ["the phases into which the crystal would decompose, in its place", "elemental C", "solid AlN from the Materials Project"]}, "opposite_growth": {"chemical_potentials_from_elements_at_0_K_eV": {"C": -0.51, "Al": 0.0}, "in_equilibrium_with": ["the phases into which the crystal would decompose, in its place", "elemental Al", "solid AlN from the Materials Project"], "adds_to_formation_energy_eV": 0.9}}, "ground_state": {"method": "r²SCAN", "program": "our DFT code", "energy_above_hull_meV_per_atom": 47, "magnetic_order": "none"}, "notes_on_the_results": {"notes": ["Charges from +1 to −1 were calculated, in a supercell of 126 atoms whose images lie 8.8 Å apart. There, at one mean-value k-point, away from Γ, VASP relaxed eleven defect structures with PBEsol, and then, with r²SCAN, the best at each charge that the defect held. A relaxation stops, often at its first step in the second functional, once it is predicted to gain under 4 meV more in the first or 8 meV in the second, and that gain is counted. One that runs out of steps may have up to 50 meV left. The size correction (after Kumagai and Oba) uses a static permittivity of 14 to 25 by axis. Of three sites it is on the one that is lowest at a charge of +1, by 0.40 and 3.98 eV in PBEsol. Its other charges were started only there, and on another site its levels may differ.", "The formation energies and levels are from single points in our DFT code with r²SCAN, at the same k-point, on the structures that VASP relaxed: the perfect cell's and the defect's at charges of +1, 0 and −1, and also as the trapped electron distorts it. The elements' energies are our DFT code's too, as the chemical potentials are. The structures, the spins, the orbitals that decide which states count and the relaxation that follows a capture are VASP's. So are r²SCAN's own gap and band edges above.", "The level (+1/−1) takes more than one electron at once, but there the charge 0 lies 0.04 eV higher with its electron self-trapped (and its self-interaction taken out), so near that a negative U isn't shown.", "At a charge of +1, it has 2 C at 1.30 to 1.36 Å, where Al had 4 C at 1.92 to 2.16 Å (of which 2 C are now 3.00 Å away), and lies 0.8 Å off the site. At a charge of −1, it has 1 C at 1.30 Å, where Al had 4 C at 1.92 to 2.16 Å (of which 3 C are now 2.65 to 3.63 Å away), and lies 1.3 Å off the site.", "These energies put the crystal 47 meV per atom above its competing phases of other formulas, so it is taken as level with them, which narrows the chemical potentials' range or fixes them.", "The following capture's numbers are only for information, and aren't settled, since one of its two states is never stable. At a charge of 0 the defect can capture a hole from the valence-band top, which frees 1.92 eV. The atoms then move, by 1.4 amu^½ Å in mass-weighted distance, and give 0.50 eV to phonons, so the emission peaks at 1.41 eV. Of that relaxation, 0.09 eV is the correction for the cell's size, mostly for the ions' polarisation beyond it. The motion and its forces are only those within the cell. By the forces that set off that motion, the phonons' mean energy is 87 meV, and so the Huang–Rhys factor is 5.8. That makes the band 0.49 eV wide at half its height in the cold, and 0.51 eV at 300 K. The two states' parabolas cross 0.99 eV up, which is the classical barrier to capture without light. Any error in HSE06's gap passes into these energies. This capture is at the level (+1/0), 1.92 eV above the valence-band top and 0.40 eV below the conduction-band bottom. That isn't among the levels above, since the state at a charge of 0 misses being stable by 0.04 eV where it comes nearest. In that state the electron traps itself. 37% of its orbital is on one C, with 11% on another C nearby. The first C's 2 bonds to C, of 1.30 to 1.36 Å, lengthen by 0.03 Å.", "With the Fermi level at the valence-band top, the formation energy is 3.43 eV at a charge of 0. By these runs that charge is never stable.", "The remaining notes are on the crystal's structure and ground state.", "The crystal's relaxation began in space group P6_3mc with 18 atoms in the primitive cell, and ended within 0.03 Å of the higher symmetry of space group P6_3/mmc."]}, "run_times": {"this_property": ["Our DFT code, r²SCAN single point, 6 runs: from 6 s (18 atoms, 98 k-points) to 47 s (126 atoms, 1 k-point, spin-polarised) on 4 vCPUs, summing to 2.5 min.", "Our DFT code, HSE06 single point with band energies (18 atoms, 98 k-points, bands at 1 k-point): 44 s on 16 vCPUs (AMD EPYC).", "Our DFT code, r²SCAN single point with band energies, 2 runs (18 atoms, 162 k-points): 10 s (bands at 4 k-points) and 10 s (bands at 17 k-points) on 4 vCPUs.", "Our DFT code, r²SCAN DFPT Γ-point phonons, permittivity and Born charges with their ground state (18 atoms, 128 k-points, further k-points of its own for the field's response): 25 s on 16 vCPUs (AMD EPYC).", "pydefect, finite-size charge corrections, 14 runs: 2 to 5 s each on 4 vCPUs, summing to 43 s.", "Its runs, timed or not, include those on the perfect crystal, and any on an element, but not those behind its hull of competing phases."]}}